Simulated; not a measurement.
{"formula": "Cs3NbF6", "space_group": "P-1", "property": "electric field gradients and quadrupole couplings", "method": {"name": "r²SCAN", "program": "dft", "known_error": "In our tests on 74 crystals, none a known magnet or with a U, 83 quadrupole couplings lay typically 10% from the measured ones, but small ones can be far off, and in four salts with nearly degenerate d orbitals Fe's Mössbauer splittings were mostly 1.6 to 3 times too large."}, "notes": ["The gradients are for atoms at rest. Vzz is the tensor's principal value of largest size. A coupling is the size of eQVzz/h, for the isotope's tabulated quadrupole moment Q (Stone, IAEA, INDC(NDS)-0833, 2021). A site's number counts its element's sites in the structure's order.", "The gradients are those of the magnetic state, whose order, uneven filling of the orbitals or slight distortion can give a site a gradient or an asymmetry that the structure's symmetry forbids. Where it makes a site's atoms differ, the largest is given. An NQR line leaves out the hyperfine field of that order, which would split it.", "The remaining notes are on the crystal's structure and ground state.", "r²SCAN can choose the wrong magnetic order, or give one to a crystal that really has none."], "caution": "Some of these results are doubtful; see the notes after them.", "structure": {"cell": {"a": 6.54, "b": 6.889, "c": 6.923, "alpha": 62.27, "beta": 61.72, "gamma": 58.48}, "sites": [["Cs", "1a", 0, 0, 0], ["Cs", "2i", 0.2335, 0.2613, 0.2666], ["Nb", "1h", 0.5, 0.5, 0.5], ["F", "2i", 0.2359, 0.7953, 0.3479], ["F", "2i", 0.3223, 0.6125, 0.7898], ["F", "2i", 0.305, 0.2674, 0.6618]], "relaxed_in": "r²SCAN", "starting_structure": "a calculated one from the Open Quantum Materials Database"}, "values": {"sites": {"Cs1": {"Vzz_1e21_V_per_m2": -5.34, "asymmetry": 0.92, "isotope": "133Cs", "quadrupole_coupling_size_MHz": 0.443, "highest_NQR_line_MHz": 0.086}, "Cs2": {"Vzz_1e21_V_per_m2": -4.46, "asymmetry": 0.62, "isotope": "133Cs", "quadrupole_coupling_size_MHz": 0.37, "highest_NQR_line_MHz": 0.076}, "Nb": {"Vzz_1e21_V_per_m2": -11.7, "asymmetry": 0.15, "Vzz_axis": "at 68° to its shortest bond (to F)", "isotope": "93Nb", "quadrupole_coupling_size_MHz": 90.2, "highest_NQR_line_MHz": 15.0}, "F1": {"Vzz_1e21_V_per_m2": 4.29, "asymmetry": 0.75}, "F2": {"Vzz_1e21_V_per_m2": 4.09, "asymmetry": 0.75}, "F3": {"Vzz_1e21_V_per_m2": 4.73, "asymmetry": 0.16}}}, "ground_state": {"method": "r²SCAN", "program": "dft", "energy_above_hull_meV_per_atom": 40, "magnetic_order": "ferromagnetic", "kind_of_order_is_decided_in_this_method": false}, "notes_on_the_results": {"notes": ["By Löwdin's projections, Nb's d orbitals hold 3.26 electrons, and dxy + dx²−y² − (dxz + dyz)/2 − dz² is −0.78, with z along the axis of Vzz. These counts move charge from anions to cations, so they compare only between sites with like neighbours, and to about 0.03 electron. A positive imbalance makes Vzz more positive, but uneven p orbitals, which aren't counted, often outweigh it.", "Where the asymmetry is near 1, Vzz's sign and axis say little.", "The remaining notes are on the crystal's structure and ground state.", "The magnetic order is undecided, since the lowest states are too close to rank with confidence.", "Without a U, the gap in r²SCAN of a compound with moments on an open d shell can be several times too narrow."]}, "run_times": {"this_property": ["r²SCAN single point with electric field gradients (10 atoms, 180 k-points, spin-polarised): 29 s on 16 vCPUs (Intel Xeon).", "r²SCAN single point (10 atoms, 180 k-points, spin-polarised): 38 s on 16 vCPUs (Intel Xeon).", "Together these used 18 vCPU-minutes."]}}